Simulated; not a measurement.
{"series": "Ions by the loss of Cl from MCl2Br2, in the gas", "what_changes": "the central atom, M", "about": "These values are gathered from the members' own records, and the series may have further members that aren't given here. A pair of members is compared in the methods that have both. The methods disagree on it if two put it in opposite orders, each by more than any stated margin, and it's otherwise too close to tell if one is within that margin. Signs are counted likewise. A percentage is null where the mean size is within the margin. Agreement between methods doesn't show that they're right.", "quantities": [{"quantity": "the threshold at 0 K of dissociative attachment, with the electron on what is lost, in eV", "methods_and_checks": ["A threshold is the least energy that an electron has to bring for the parts at rest, with no barrier or resonance calculated, and a negative one means that the step gives out energy. Single points in PySCF, in a triple-zeta basis with diffuse functions (quadruple zeta for CCSD(T)), on ωB97X-D3(BJ) structures, with a shared spin–orbit shift and, unless the value is vertical, zero-point energy. A member may never have been made. Each ion has the lowest form that any start reached. Other isomers weren't searched for, and may lie lower. Thresholds of attachment aren't checked against measurements."], "members": [{"member": "e⁻ + TiCl2Br2 → TiClBr2 + Cl⁻", "note": "ωB97M-V is 0.45 eV from CCSD(T) for this value, so the main value is unsure. CCSD(T) is unsure, since its triples move it by 0.68 eV for this value.", "ωB97M-V": 0.02, "PBE0-D3(BJ)": 0.28, "r²SCAN-D4": 0.59, "B2GP-PLYP-D3(BJ)": 0.58, "CCSD(T)": 0.47}, {"member": "e⁻ + ZrCl2Br2 → ZrClBr2 + Cl⁻", "ωB97M-V": 1.25, "PBE0-D3(BJ)": 1.33, "r²SCAN-D4": 1.36, "B2GP-PLYP-D3(BJ)": 1.43, "CCSD(T)": 1.35}, {"member": "e⁻ + HfCl2Br2 → HfClBr2 + Cl⁻", "ωB97M-V": 1.63, "PBE0-D3(BJ)": 1.66, "r²SCAN-D4": 1.67, "B2GP-PLYP-D3(BJ)": 1.75, "CCSD(T)": 1.67}, {"member": "e⁻ + TaCl2Br2 → TaClBr2 + Cl⁻", "note": "The methods disagree on the spin of TaClBr2: the singlet is lower in ωB97M-V, by up to 0.02 eV. The relaxed TaClBr2 is taken as the triplet in every method.", "ωB97M-V": 0.86, "PBE0-D3(BJ)": 0.94, "r²SCAN-D4": 0.98, "B2GP-PLYP-D3(BJ)": 1.04, "CCSD(T)": 0.89}, {"member": "e⁻ + MoCl2Br2 → MoClBr2 + Cl⁻", "ωB97M-V": -0.26, "PBE0-D3(BJ)": -0.06, "r²SCAN-D4": 0.12, "B2GP-PLYP-D3(BJ)": 0.05, "CCSD(T)": -0.14}, {"member": "e⁻ + WCl2Br2 → WClBr2 + Cl⁻", "ωB97M-V": 0.24, "PBE0-D3(BJ)": 0.37, "r²SCAN-D4": 0.49, "B2GP-PLYP-D3(BJ)": 0.47, "CCSD(T)": 0.25}, {"member": "e⁻ + RuCl2Br2 → RuClBr2 + Cl⁻", "ωB97M-V": -1.16, "PBE0-D3(BJ)": -1.04, "r²SCAN-D4": -0.91, "B2GP-PLYP-D3(BJ)": -0.77, "CCSD(T)": -1.07}, {"member": "e⁻ + IrCl2Br2 → IrClBr2 + Cl⁻", "note": "The methods disagree on the spin of IrCl2Br2: the quartet is lower in PBE0-D3(BJ) and r²SCAN-D4, by up to 0.22 eV. The relaxed IrCl2Br2 is taken as the doublet in every method.", "ωB97M-V": -1.4, "PBE0-D3(BJ)": -1.23, "r²SCAN-D4": -1.14, "B2GP-PLYP-D3(BJ)": -1.16, "CCSD(T)": -1.35}, {"member": "e⁻ + CCl2Br2 → CClBr2 + Cl⁻", "ωB97M-V": -0.65, "PBE0-D3(BJ)": -0.73, "r²SCAN-D4": -0.85, "B2GP-PLYP-D3(BJ)": -0.68, "CCSD(T)": -0.63}, {"member": "e⁻ + SiCl2Br2 → SiClBr2 + Cl⁻", "ωB97M-V": 1.03, "PBE0-D3(BJ)": 0.91, "r²SCAN-D4": 0.84, "B2GP-PLYP-D3(BJ)": 0.97, "CCSD(T)": 1.03}, {"member": "e⁻ + GeCl2Br2 → GeClBr2 + Cl⁻", "ωB97M-V": 0.09, "PBE0-D3(BJ)": 0.1, "r²SCAN-D4": 0.02, "B2GP-PLYP-D3(BJ)": 0.16, "CCSD(T)": 0.21}, {"member": "e⁻ + SnCl2Br2 → SnClBr2 + Cl⁻", "ωB97M-V": -0.08, "PBE0-D3(BJ)": -0.1, "r²SCAN-D4": -0.16, "B2GP-PLYP-D3(BJ)": -0.08, "CCSD(T)": 0.01}], "agreement": {"margin": 0.05, "all methods": {"on_each_member's_sign": {"agree": 8, "disagree": 1, "too_close_to_tell": 3}, "on_each_pair's_order": {"agree": 60, "disagree": 5, "too_close_to_tell": 1}}, "PBE0-D3(BJ) against ωB97M-V": {"on_each_member's_sign": {"agree": 11, "disagree": 0, "too_close_to_tell": 1}, "on_each_pair's_order": {"agree": 63, "disagree": 1, "too_close_to_tell": 2}, "mean_difference": 0.0717, "mean_absolute_difference_as_percent_of_the_mean_size": 15.0, "mean_absolute_difference_in_changes_between_members_as_percent_of_their_mean_size": 12.1}, "r²SCAN-D4 against ωB97M-V": {"on_each_member's_sign": {"agree": 9, "disagree": 1, "too_close_to_tell": 2}, "on_each_pair's_order": {"agree": 61, "disagree": 5}, "mean_difference": 0.12, "mean_absolute_difference_as_percent_of_the_mean_size": 29.1, "mean_absolute_difference_in_changes_between_members_as_percent_of_their_mean_size": 24.8}, "B2GP-PLYP-D3(BJ) against ωB97M-V": {"on_each_member's_sign": {"agree": 10, "disagree": 0, "too_close_to_tell": 2}, "on_each_pair's_order": {"agree": 62, "disagree": 4}, "mean_difference": 0.182, "mean_absolute_difference_as_percent_of_the_mean_size": 27.3, "mean_absolute_difference_in_changes_between_members_as_percent_of_their_mean_size": 19.0}, "CCSD(T) against ωB97M-V": {"on_each_member's_sign": {"agree": 10, "disagree": 0, "too_close_to_tell": 2}, "on_each_pair's_order": {"agree": 63, "disagree": 2, "too_close_to_tell": 1}, "mean_difference": 0.0933, "mean_absolute_difference_as_percent_of_the_mean_size": 12.9, "mean_absolute_difference_in_changes_between_members_as_percent_of_their_mean_size": 9.8}}}, {"quantity": "the threshold at 0 K of dissociative ionisation, in eV", "methods_and_checks": ["A threshold is the least energy that an electron has to bring for the parts at rest, with no barrier or resonance calculated, and a negative one means that the step gives out energy. Single points in PySCF, in a triple-zeta basis with diffuse functions (quadruple zeta for CCSD(T)), on ωB97X-D3(BJ) structures, with a shared spin–orbit shift and, unless the value is vertical, zero-point energy. A member may never have been made. Each ion has the lowest form that any start reached. Other isomers weren't searched for, and may lie lower. The check that follows covers only the members that are marked as within it. On 16 measured thresholds of dissociative ionisation (of halomethanes, three hydrides and three carbonyls), ωB97M-V is off by a mean of 0.25 eV (2.1%), which passes the limit of 3% that was set beforehand, as do its trends."], "members": [{"member": "e⁻ + TiCl2Br2 → TiClBr2⁺ + Cl + 2 e⁻", "ωB97M-V": 12.62, "PBE0-D3(BJ)": 12.57, "r²SCAN-D4": 12.62, "B2GP-PLYP-D3(BJ)": 12.54, "CCSD(T)": 12.6}, {"member": "e⁻ + ZrCl2Br2 → ZrClBr2⁺ + Cl + 2 e⁻", "ωB97M-V": 12.63, "PBE0-D3(BJ)": 12.54, "r²SCAN-D4": 12.58, "B2GP-PLYP-D3(BJ)": 12.61, "CCSD(T)": 12.63}, {"member": "e⁻ + HfCl2Br2 → HfClBr2⁺ + Cl + 2 e⁻", "ωB97M-V": 12.88, "PBE0-D3(BJ)": 12.79, "r²SCAN-D4": 12.88, "B2GP-PLYP-D3(BJ)": 12.85, "CCSD(T)": 12.86}, {"member": "e⁻ + TaCl2Br2 → TaClBr2⁺ + Cl + 2 e⁻", "ωB97M-V": 11.85, "PBE0-D3(BJ)": 11.78, "r²SCAN-D4": 11.77, "B2GP-PLYP-D3(BJ)": 11.74, "CCSD(T)": 11.71}, {"member": "e⁻ + MoCl2Br2 → MoClBr2⁺ + Cl + 2 e⁻", "ωB97M-V": 12.24, "PBE0-D3(BJ)": 12.2, "r²SCAN-D4": 12.23, "B2GP-PLYP-D3(BJ)": 12.14, "CCSD(T)": 12.12}, {"member": "e⁻ + WCl2Br2 → WClBr2⁺ + Cl + 2 e⁻", "note": "The singlet of WClBr2⁺ lies too close to its triplet to be sure of its spin.", "ωB97M-V": 11.98, "PBE0-D3(BJ)": 11.92, "r²SCAN-D4": 11.93, "B2GP-PLYP-D3(BJ)": 11.89, "CCSD(T)": 11.84}, {"member": "e⁻ + RuCl2Br2 → RuClBr2⁺ + Cl + 2 e⁻", "note": "The quintet of RuClBr2⁺ lies too close to its triplet to be sure of its spin.", "ωB97M-V": 11.84, "PBE0-D3(BJ)": 11.65, "r²SCAN-D4": 11.59, "B2GP-PLYP-D3(BJ)": 11.67, "CCSD(T)": 11.64}, {"member": "e⁻ + IrCl2Br2 → IrClBr2⁺ + Cl + 2 e⁻", "note": "The methods disagree on the spin of IrCl2Br2: the quartet is lower in PBE0-D3(BJ) and r²SCAN-D4, by up to 0.22 eV. The relaxed IrCl2Br2 is taken as the doublet in every method. The methods disagree on the spin of IrClBr2⁺: the doublet is lower in B2GP-PLYP-D3(BJ), by up to 0.04 eV. The relaxed IrClBr2⁺ is taken as the quartet in every method.", "ωB97M-V": 11.61, "PBE0-D3(BJ)": 11.46, "r²SCAN-D4": 11.39, "B2GP-PLYP-D3(BJ)": 11.43, "CCSD(T)": 11.47}, {"member": "e⁻ + CCl2Br2 → CClBr2⁺ + Cl + 2 e⁻", "note": "It's within the check.", "ωB97M-V": 10.78, "PBE0-D3(BJ)": 10.69, "r²SCAN-D4": 10.58, "B2GP-PLYP-D3(BJ)": 10.65, "CCSD(T)": 10.79}, {"member": "e⁻ + SiCl2Br2 → SiClBr2⁺ + Cl + 2 e⁻", "ωB97M-V": 12.22, "PBE0-D3(BJ)": 12.2, "r²SCAN-D4": 12.2, "B2GP-PLYP-D3(BJ)": 12.12, "CCSD(T)": 12.21}, {"member": "e⁻ + GeCl2Br2 → GeClBr2⁺ + Cl + 2 e⁻", "ωB97M-V": 11.92, "PBE0-D3(BJ)": 11.88, "r²SCAN-D4": 11.91, "B2GP-PLYP-D3(BJ)": 11.85, "CCSD(T)": 11.91}, {"member": "e⁻ + SnCl2Br2 → SnClBr2⁺ + Cl + 2 e⁻", "ωB97M-V": 11.89, "PBE0-D3(BJ)": 11.82, "r²SCAN-D4": 11.88, "B2GP-PLYP-D3(BJ)": 11.8, "CCSD(T)": 11.88}], "agreement": {"margin": 0.05, "all methods": {"on_each_member's_sign": {"agree": 12, "disagree": 0}, "on_each_pair's_order": {"agree": 58, "disagree": 1, "too_close_to_tell": 7}}, "PBE0-D3(BJ) against ωB97M-V": {"on_each_member's_sign": {"agree": 12, "disagree": 0}, "on_each_pair's_order": {"agree": 59, "disagree": 0, "too_close_to_tell": 7}, "mean_difference": -0.08, "mean_absolute_difference_as_percent_of_the_mean_size": 0.7, "mean_absolute_difference_in_changes_between_members_as_percent_of_their_mean_size": 8.6}, "r²SCAN-D4 against ωB97M-V": {"on_each_member's_sign": {"agree": 12, "disagree": 0}, "on_each_pair's_order": {"agree": 58, "disagree": 0, "too_close_to_tell": 8}, "mean_difference": -0.075, "mean_absolute_difference_as_percent_of_the_mean_size": 0.6, "mean_absolute_difference_in_changes_between_members_as_percent_of_their_mean_size": 16.1}, "B2GP-PLYP-D3(BJ) against ωB97M-V": {"on_each_member's_sign": {"agree": 12, "disagree": 0}, "on_each_pair's_order": {"agree": 59, "disagree": 0, "too_close_to_tell": 7}, "mean_difference": -0.0975, "mean_absolute_difference_as_percent_of_the_mean_size": 0.8, "mean_absolute_difference_in_changes_between_members_as_percent_of_their_mean_size": 8.9}, "CCSD(T) against ωB97M-V": {"on_each_member's_sign": {"agree": 12, "disagree": 0}, "on_each_pair's_order": {"agree": 58, "disagree": 1, "too_close_to_tell": 7}, "mean_difference": -0.0667, "mean_absolute_difference_as_percent_of_the_mean_size": 0.6, "mean_absolute_difference_in_changes_between_members_as_percent_of_their_mean_size": 13.4}}}, {"quantity": "the threshold at 0 K of dissociative attachment, with the electron on what remains, in eV", "methods_and_checks": ["A threshold is the least energy that an electron has to bring for the parts at rest, with no barrier or resonance calculated, and a negative one means that the step gives out energy. Single points in PySCF, in a triple-zeta basis with diffuse functions (quadruple zeta for CCSD(T)), on ωB97X-D3(BJ) structures, with a shared spin–orbit shift and, unless the value is vertical, zero-point energy. A member may never have been made. Each ion has the lowest form that any start reached. Other isomers weren't searched for, and may lie lower. Thresholds of attachment aren't checked against measurements."], "members": [{"member": "e⁻ + TiCl2Br2 → TiClBr2⁻ + Cl", "note": "ωB97M-V is 0.63 eV from CCSD(T) for this value, so the main value is unsure. CCSD(T) is unsure, since its triples move it by 1.10 eV for this value.", "ωB97M-V": 1.23, "PBE0-D3(BJ)": 1.6, "r²SCAN-D4": 2.17, "B2GP-PLYP-D3(BJ)": 1.95, "CCSD(T)": 1.86}, {"member": "e⁻ + ZrCl2Br2 → ZrClBr2⁻ + Cl", "note": "The singlet of ZrClBr2⁻ lies too close to its triplet to be sure of its spin.", "ωB97M-V": 3.34, "PBE0-D3(BJ)": 3.38, "r²SCAN-D4": 3.5, "B2GP-PLYP-D3(BJ)": 3.56, "CCSD(T)": 3.44}, {"member": "e⁻ + HfCl2Br2 → HfClBr2⁻ + Cl", "ωB97M-V": 3.84, "PBE0-D3(BJ)": 3.96, "r²SCAN-D4": 4.11, "B2GP-PLYP-D3(BJ)": 3.91, "CCSD(T)": 3.71}, {"member": "e⁻ + TaCl2Br2 → TaClBr2⁻ + Cl", "ωB97M-V": 2.84, "PBE0-D3(BJ)": 2.86, "r²SCAN-D4": 3.01, "B2GP-PLYP-D3(BJ)": 3.04, "CCSD(T)": 2.8}, {"member": "e⁻ + MoCl2Br2 → MoClBr2⁻ + Cl", "note": "CCSD(T) is unsure, since its triples move it by 0.63 eV for this value.", "ωB97M-V": 0.63, "PBE0-D3(BJ)": 0.91, "r²SCAN-D4": 1.23, "B2GP-PLYP-D3(BJ)": 1.03, "CCSD(T)": 0.73}, {"member": "e⁻ + WCl2Br2 → WClBr2⁻ + Cl", "ωB97M-V": 1.79, "PBE0-D3(BJ)": 1.93, "r²SCAN-D4": 2.17, "B2GP-PLYP-D3(BJ)": 2.08, "CCSD(T)": 1.75}, {"member": "e⁻ + RuCl2Br2 → RuClBr2⁻ + Cl", "note": "CCSD(T) is unsure, since its triples move it by 0.87 eV for this value.", "ωB97M-V": -1.48, "PBE0-D3(BJ)": -1.14, "r²SCAN-D4": -0.75, "B2GP-PLYP-D3(BJ)": -0.91, "CCSD(T)": -1.38}, {"member": "e⁻ + IrCl2Br2 → IrClBr2⁻ + Cl", "note": "The methods disagree on the spin of IrCl2Br2: the quartet is lower in PBE0-D3(BJ) and r²SCAN-D4, by up to 0.22 eV. The relaxed IrCl2Br2 is taken as the doublet in every method. The quartet of IrClBr2⁻ lies too close to its doublet to be sure of its spin.", "ωB97M-V": -1.37, "PBE0-D3(BJ)": -0.96, "r²SCAN-D4": -0.65, "B2GP-PLYP-D3(BJ)": -0.97, "CCSD(T)": -1.27}, {"member": "e⁻ + CCl2Br2 → CClBr2⁻ + Cl", "ωB97M-V": 0.74, "PBE0-D3(BJ)": 0.73, "r²SCAN-D4": 0.56, "B2GP-PLYP-D3(BJ)": 0.67, "CCSD(T)": 0.6}, {"member": "e⁻ + SiCl2Br2 → SiClBr2⁻ + Cl", "ωB97M-V": 1.47, "PBE0-D3(BJ)": 1.5, "r²SCAN-D4": 1.57, "B2GP-PLYP-D3(BJ)": 1.49, "CCSD(T)": 1.49}, {"member": "e⁻ + GeCl2Br2 → GeClBr2⁻ + Cl", "ωB97M-V": -0.19, "PBE0-D3(BJ)": -0.12, "r²SCAN-D4": -0.13, "B2GP-PLYP-D3(BJ)": -0.14, "CCSD(T)": -0.13}, {"member": "e⁻ + SnCl2Br2 → SnClBr2⁻ + Cl", "ωB97M-V": -0.53, "PBE0-D3(BJ)": -0.51, "r²SCAN-D4": -0.51, "B2GP-PLYP-D3(BJ)": -0.63, "CCSD(T)": -0.56}], "agreement": {"margin": 0.05, "all methods": {"on_each_member's_sign": {"agree": 12, "disagree": 0}, "on_each_pair's_order": {"agree": 62, "disagree": 4}}, "PBE0-D3(BJ) against ωB97M-V": {"on_each_member's_sign": {"agree": 12, "disagree": 0}, "on_each_pair's_order": {"agree": 64, "disagree": 2}, "mean_difference": 0.153, "mean_absolute_difference_as_percent_of_the_mean_size": 9.5, "mean_absolute_difference_in_changes_between_members_as_percent_of_their_mean_size": 8.4}, "r²SCAN-D4 against ωB97M-V": {"on_each_member's_sign": {"agree": 12, "disagree": 0}, "on_each_pair's_order": {"agree": 63, "disagree": 2, "too_close_to_tell": 1}, "mean_difference": 0.331, "mean_absolute_difference_as_percent_of_the_mean_size": 22.3, "mean_absolute_difference_in_changes_between_members_as_percent_of_their_mean_size": 19.4}, "B2GP-PLYP-D3(BJ) against ωB97M-V": {"on_each_member's_sign": {"agree": 12, "disagree": 0}, "on_each_pair's_order": {"agree": 63, "disagree": 3}, "mean_difference": 0.231, "mean_absolute_difference_as_percent_of_the_mean_size": 16.0, "mean_absolute_difference_in_changes_between_members_as_percent_of_their_mean_size": 14.5}, "CCSD(T) against ωB97M-V": {"on_each_member's_sign": {"agree": 12, "disagree": 0}, "on_each_pair's_order": {"agree": 63, "disagree": 3}, "mean_difference": 0.0608, "mean_absolute_difference_as_percent_of_the_mean_size": 7.7, "mean_absolute_difference_in_changes_between_members_as_percent_of_their_mean_size": 9.2}}}]}